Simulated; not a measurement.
{"material": "amorphous Hf₈₀Ta₂₀ oxide", "nominal_atomic_percent": {"Hf": 25.81, "O": 67.74, "Ta": 6.45}, "how_its_cells_were_made": "The learned potential PET-MAD-S 1.6 cooled 6 melts of about 98 atoms (starting temperature 4300 to 4500 K) at 94 to 99 K/ps, with its pressure corrected to DFT's, to 45% of their starting temperature, and then to 300 K in a few ps. VASP, in r²SCAN+rVV10 without spin, then relaxed each glass's atoms and volume at 0 K. Springs kept the hot anions from pairing. So fast a quench leaves more disorder than a real glass has, and the composition may really crystallise or unmix.", "cell": "Number 1 of 6. One cell's values scatter about the glass's.", "atoms_in_the_cell": {"Hf": 26, "O": 67, "Ta": 6}, "structure": {"method": "A learned potential's quench, last relaxed in r²SCAN+rVV10 by our DFT code.", "cubic_cell_side_angstrom": 10.659, "positions_angstrom": {"Hf": [[1.22, 7.8, 0.92], [7.15, 0.71, 0.0], [6.28, 4.26, 3.23], [2.31, 10.08, 9.32], [7.71, 1.35, 6.97], [10.53, 2.17, 9.56], [1.53, 4.83, 6.48], [1.67, 4.05, 0.94], [4.63, 3.34, 6.29], [8.62, 4.16, 0.9], [10.63, 5.77, 9.16], [8.41, 4.98, 6.69], [2.53, 6.11, 3.59], [6.23, 1.01, 3.74], [3.53, 9.14, 3.22], [9.65, 9.5, 9.16], [9.63, 2.58, 3.91], [5.17, 6.54, 5.48], [0.11, 0.07, 6.53], [9.77, 5.99, 3.72], [1.03, 0.44, 1.54], [6.81, 7.42, 2.79], [7.88, 8.1, 6.42], [3.61, 6.55, 8.59], [4.65, 8.04, 0.44], [5.33, 4.35, 10.21]], "O": [[0.67, 2.32, 0.78], [1.86, 10.3, 3.36], [6.63, 7.32, 0.7], [4.17, 4.55, 8.36], [6.81, 5.14, 9.16], [2.43, 9.68, 0.84], [8.49, 9.98, 0.09], [7.71, 8.51, 8.7], [3.49, 3.42, 0.13], [1.69, 6.18, 7.96], [6.58, 7.86, 4.74], [7.61, 2.59, 3.25], [5.46, 7.65, 9.11], [4.26, 7.4, 6.99], [0.92, 5.53, 4.74], [0.37, 0.11, 10.25], [7.87, 5.55, 2.91], [6.84, 0.5, 8.65], [6.25, 1.74, 5.61], [7.74, 3.22, 7.39], [5.28, 8.74, 2.28], [9.76, 4.06, 9.88], [10.07, 4.16, 2.35], [5.67, 2.32, 10.4], [7.65, 10.29, 3.63], [10.34, 9.58, 4.81], [6.05, 4.53, 5.31], [0.99, 2.44, 4.16], [0.73, 6.82, 2.69], [1.53, 1.38, 8.39], [5.88, 0.64, 1.66], [9.23, 9.45, 7.07], [6.51, 9.67, 6.64], [2.53, 3.19, 6.89], [1.44, 3.75, 9.36], [9.31, 1.4, 5.59], [3.26, 1.09, 10.14], [8.81, 7.86, 3.01], [9.09, 6.74, 5.48], [3.86, 2.54, 4.72], [9.15, 4.25, 4.91], [2.68, 4.53, 2.51], [4.38, 0.15, 3.96], [2.75, 1.57, 2.14], [5.04, 2.83, 2.53], [8.54, 2.18, 0.17], [2.84, 8.05, 9.8], [6.61, 4.39, 1.12], [0.87, 9.57, 8.0], [1.97, 0.47, 5.85], [9.56, 0.98, 8.19], [3.52, 7.72, 4.52], [1.16, 5.84, 0.23], [4.58, 2.1, 7.87], [8.95, 6.42, 8.21], [10.38, 4.56, 7.32], [3.9, 10.0, 8.06], [3.05, 7.48, 1.92], [6.81, 6.43, 6.87], [3.46, 5.21, 5.47], [8.83, 6.11, 0.14], [4.31, 6.03, 10.58], [5.28, 6.05, 3.28], [0.03, 9.24, 1.79], [5.44, 9.83, 10.31], [10.62, 7.88, 9.89], [9.96, 0.86, 2.68]], "Ta": [[7.47, 6.81, 9.64], [4.38, 1.74, 1.09], [5.65, 9.52, 8.35], [2.99, 2.59, 8.78], [9.45, 9.7, 3.23], [2.51, 1.31, 4.3]]}}, "density": {"method": "The volume that VASP's r²SCAN+rVV10 gave after the learned potential's quench.", "known_error": "It was 4% from the measured density (root mean square) in 45 oxide glasses and dense films.", "g_per_cm3": 9.32}, "thermal_conductivity": {"method": "Calculated by the harmonic theory of Allen and Feldman, in r²SCAN+rVV10 without spin, by our plane-wave PAW DFT code. That relaxed the cell's atoms again at its volume, to 0.003 eV/Å, and found its force constants by perturbation theory, at 500 eV and Γ. They were interpolated to 4×4×4 wavevectors, with the long-ranged forces of the Born charges. A mode's diffusivity sums its couplings to the others by the heat flux, and we gave that sum's delta function a Gaussian's standard deviation of 1.2 meV, which is four spacings of the lower half of the modes. The modes have Bose–Einstein statistics, and the structure is frozen at every temperature. Anharmonicity, the long free paths of sound waves, any electrons' heat and a film's interfaces are left out.", "known_error": "It usually reads low, and it failed its check on films. For about 55 bulk oxide glasses at room temperature, it gave a median 0.8 of the measured value, and 0.65 to 1.1 for eight in ten. About a quarter of those were measured as diffusivities, which we multiplied by our own heat capacities. For 19 oxide and nitride films the median was 0.8 too, but that range was 0.5 to 1.6, and it predicted the changes between one laboratory's films no better than assuming none. In–Zn and In–Ga–Zn oxides read 0.45 to 0.75, and no oxide of Hf or Zr could be checked. Other temperatures are nearly unchecked, and the cold values can be much lower still, as Si₃N₄'s was at 100 K.", "at_300_k_w_per_m_k": 0.821, "along_x_y_and_z_at_300_k_w_per_m_k": [0.844, 0.812, 0.809], "by_temperature_w_per_m_k": {"100 K": 0.401, "150 K": 0.551, "200 K": 0.669, "250 K": 0.757, "300 K": 0.821, "400 K": 0.903, "500 K": 0.95, "600 K": 0.978}}, "dielectric_response": {"method": "Perturbation theory in r²SCAN+rVV10 by our DFT code, on a shifted 2×2×2 mesh, with the ions' part from the harmonic modes at Γ. One soft mode can dominate that part in a cell.", "known_error": "These weren't themselves checked against measurements. In 356 oxide cells both constants were a median 2% above those of a method in VASP, whose static constant erred by about 25% against measured oxides. That one was 1.6 to 1.8 times too high for five of nine films with much La or Zr, and only 0.4 to 0.6 of the four highest measured constants, those of Nb₂O₅, SrTa₂O₆, LaLuO₃ and a bismuth borate.", "electronic_dielectric_constant": 4.47, "static_dielectric_constant": 24.5, "mean_born_charges_e": {"Hf": 5.09, "O": -2.5, "Ta": 5.82}}, "run_times": ["r²SCAN+rVV10 relaxation, perturbation theory with a field and Allen–Feldman sums in our DFT code (99 atoms): 906 s on 16 vCPUs (AMD EPYC)."]}